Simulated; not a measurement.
{"material": "amorphous As₂₂Ge₆Te₇₂", "family": "selector and phase-change alloys", "design": {"base": "Te", "second": "As", "second_percent": 22, "third": "Ge", "third_percent": 6, "fourth": null, "fourth_percent": 0}, "nominal_atomic_percent": {"As": 22.0, "Ge": 6.0, "Te": 72.0}, "method": "One cell of this glass, which learned potentials quenched from the melt and DFT then relaxed. One cell's values scatter about the glass's. The melts were cooled under a load, which was chosen to bring six trial glasses near their measured densities. So fast a quench leaves more disorder than a real glass has, and the composition may really crystallise or unmix. VASP then calculated the cells in r²SCAN+rVV10 at one k-point, without spin. A cell counts as relaxed if no force is over 0.15 eV/Å. A learned potential proposes how the ions follow a strain or a field, and directions in which it slides are pinned. That can leave one cell's modulus a fifth too high. The moduli are Voigt's averages, an upper bound. Neighbours are counted within 0.4 Å of the sum of their covalent radii but not across four-membered rings, and their means are over the atoms. The mean bond length averages each kind of bond's median. The formation energy is from the elements' crystals and molecules, whose runs had their own cutoff and k-meshes, with no correction. The electrons' responses are plain r²SCAN's. The spectrum is of independent electrons on a finer mesh, with the empty bands raised by HSE06's shift. Tauc's line is fitted where α is 100,000 to 400,000 per cm. The index is at 1550 nm, from that spectrum alone. The index leaves out the defects' absorption, below the Tauc gap or under 0.25 eV in r²SCAN. A nearly gapless cell's index can be a fifth from the others'.", "check_against_measurements": {"summary": "Against measurements on chalcogenide films and glasses, this method's mean error, and its root-mean-square error in a change, were: density 3% low and 4% (32 cases, and 1 with no value); Young's modulus 14% low and 20% (32 cases); index 7% high and 11% (18 cases); dielectric constant κ 4% high and 24% (8 cases, and 2 with no value); Tauc gap 22% low and 29% (27 cases). Over amorphous materials of all sorts, they were 1% high and 2% for 50 bond lengths, and 1% high and 13% for 53 coordination numbers. Between like materials the Tauc gap did no better than predicting no change. There were too few cases to judge dielectric constant κ. No formation energy or thermal conductivity was compared.", "properties": {"density": {"bar": "met", "least_change_taken_as_resolved": "10%"}, "Young's modulus": {"bar": "missed, with an error in a change of 20%, against a bar of 13% and 44% for predicting no change", "least_change_taken_as_resolved": "22%"}, "refractive index": {"bar": "missed, with an error in a change of 11%, against a bar of 3.5% and 22% for predicting no change", "least_change_taken_as_resolved": "13%"}, "mean bond length": {"bar": "missed, with an error in a change of 2.7% among films, against a bar of 2% and 22% for predicting no change", "least_change_taken_as_resolved": "4%"}, "mean coordination number": {"bar": "missed, with an error in a change of 13% (15% among films), against a bar of 10% and 69% for predicting no change", "least_change_taken_as_resolved": "17%"}}, "failed": {"Tauc gap, between like materials": "an error in a change of 29%, against a bar of 9% and 24% for predicting no change"}}, "atoms_in_the_cell": {"As": 22, "Ge": 6, "Te": 72}, "density_g_per_cm3": 5.492, "youngs_modulus_gpa": 17.484, "mean_coordination": 2.6, "mean_bond_length_angstrom": 2.715, "formation_energy_ev_per_atom": 0.116, "bulk_modulus_gpa": 17.192, "shear_modulus_gpa": 6.57, "failures": [], "structure_from_the_learned_potential": {"cubic_cell_side_angstrom": 14.927, "positions_angstrom": {"As": [[13.52, 0.506, 14.299], [12.867, 2.357, 11.557], [13.913, 4.325, 7.855], [13.461, 1.723, 3.363], [12.962, 12.042, 14.68], [3.736, 10.111, 12.921], [13.486, 10.053, 1.155], [11.662, 3.587, 14.41], [11.638, 2.268, 9.381], [5.636, 0.724, 9.45], [0.861, 1.002, 13.391], [9.039, 14.806, 3.588], [3.783, 1.448, 7.914], [1.964, 8.191, 0.778], [1.319, 5.143, 7.586], [14.369, 13.693, 0.905], [10.806, 12.887, 0.669], [3.861, 7.09, 9.704], [7.896, 10.81, 0.84], [3.288, 7.955, 4.382], [11.491, 3.147, 3.844], [5.745, 9.964, 11.516]], "Ge": [[0.679, 5.459, 11.324], [9.718, 9.06, 9.712], [6.124, 12.399, 11.086], [7.582, 5.898, 9.871], [9.768, 1.97, 2.519], [2.616, 0.745, 4.561]], "Te": [[4.989, 0.601, 5.697], [9.266, 11.719, 13.566], [3.379, 13.602, 1.081], [4.88, 6.05, 7.384], [7.824, 11.808, 5.16], [0.865, 7.733, 8.128], [9.546, 11.667, 9.851], [7.129, 12.398, 8.684], [14.225, 1.897, 6.92], [9.333, 8.19, 12.212], [0.899, 8.026, 10.998], [10.559, 6.317, 7.21], [1.244, 13.735, 5.588], [0.106, 11.029, 3.07], [1.632, 13.419, 13.637], [5.584, 2.793, 11.095], [10.92, 14.667, 9.245], [8.203, 1.49, 5.563], [2.394, 14.111, 8.167], [2.358, 1.169, 2.05], [7.472, 8.362, 14.912], [12.884, 5.66, 5.833], [4.123, 14.125, 10.994], [12.042, 8.421, 8.752], [7.531, 4.626, 0.225], [9.914, 10.163, 6.203], [11.032, 1.728, 6.015], [2.27, 4.102, 9.773], [13.882, 2.837, 0.994], [3.779, 11.479, 5.519], [12.528, 10.527, 10.885], [3.626, 7.604, 13.803], [9.211, 2.397, 10.426], [5.67, 6.405, 11.531], [0.763, 7.377, 4.89], [14.304, 13.089, 11.134], [14.443, 5.373, 2.288], [7.245, 14.55, 1.738], [7.855, 7.96, 8.295], [13.802, 9.69, 5.095], [9.462, 5.016, 11.42], [12.564, 14.235, 2.896], [11.798, 12.083, 5.73], [6.629, 8.564, 2.701], [4.35, 3.879, 4.485], [4.99, 11.312, 14.821], [1.712, 3.073, 5.345], [4.814, 3.949, 14.859], [10.67, 5.651, 0.654], [0.555, 9.953, 14.342], [11.926, 8.784, 13.008], [13.885, 6.05, 14.578], [6.71, 4.071, 8.197], [8.744, 5.417, 4.851], [0.246, 1.156, 10.785], [4.489, 9.665, 9.235], [3.71, 5.906, 2.791], [5.351, 13.009, 3.378], [6.0, 9.781, 5.665], [1.366, 4.776, 13.731], [13.064, 5.129, 11.107], [10.04, 1.557, 14.918], [0.539, 10.948, 7.829], [10.27, 10.847, 2.213], [1.582, 11.387, 10.358], [11.848, 14.553, 12.344], [3.57, 9.687, 2.309], [7.583, 3.491, 2.783], [13.131, 12.797, 8.345], [7.531, 13.769, 12.864], [4.758, 1.54, 13.509], [9.268, 7.539, 3.263]]}}, "structure_relaxed_by_dft": {"cubic_cell_side_angstrom": 15.048, "positions_angstrom": {"As": [[13.79, 0.486, 14.508], [13.104, 2.275, 11.761], [13.998, 4.487, 8.029], [13.579, 1.625, 3.348], [13.053, 12.141, 14.62], [4.034, 10.362, 13.122], [13.232, 10.108, 0.993], [11.876, 3.728, 14.619], [11.844, 2.255, 9.581], [5.595, 0.765, 9.477], [1.053, 0.956, 13.589], [9.347, 14.837, 3.55], [3.575, 1.483, 8.141], [1.815, 8.507, 0.711], [1.308, 5.209, 7.755], [14.517, 13.635, 0.894], [10.898, 13.05, 0.513], [3.786, 7.142, 9.812], [7.92, 10.827, 0.567], [3.247, 8.022, 4.304], [11.661, 3.116, 3.95], [5.912, 10.041, 11.519]], "Ge": [[0.52, 5.626, 11.527], [9.701, 9.088, 9.647], [6.308, 12.471, 11.01], [7.537, 5.927, 9.975], [9.892, 2.009, 2.597], [2.465, 0.941, 4.694]], "Te": [[4.843, 1.264, 5.822], [9.462, 11.738, 13.55], [3.581, 13.682, 1.276], [4.792, 5.946, 7.532], [7.861, 11.639, 4.426], [1.052, 7.891, 8.139], [9.622, 11.693, 9.705], [7.207, 12.455, 8.566], [14.438, 2.067, 7.164], [9.276, 8.228, 12.169], [0.877, 8.163, 11.105], [10.56, 6.249, 7.284], [1.173, 14.024, 5.766], [14.795, 10.987, 2.947], [1.765, 13.492, 13.887], [5.644, 2.688, 11.272], [11.124, 14.756, 9.323], [8.466, 1.149, 5.666], [2.642, 14.046, 8.239], [2.312, 1.035, 2.117], [7.732, 8.275, 15.034], [13.014, 5.8, 5.991], [4.236, 14.112, 11.023], [12.075, 8.477, 8.77], [7.36, 4.436, 0.388], [9.818, 10.048, 5.77], [11.202, 1.602, 6.099], [2.105, 4.145, 10.01], [14.161, 2.841, 1.051], [3.722, 11.591, 5.334], [12.526, 10.474, 10.896], [3.815, 7.937, 14.16], [9.363, 2.391, 10.571], [5.596, 6.484, 11.623], [0.756, 7.577, 5.088], [14.638, 13.206, 11.216], [14.701, 5.316, 2.436], [7.408, 14.636, 1.779], [7.86, 7.903, 8.252], [13.583, 10.131, 5.286], [9.445, 5.047, 11.525], [12.651, 14.272, 2.829], [11.716, 12.181, 6.027], [6.709, 8.233, 2.592], [4.114, 4.163, 4.307], [5.532, 11.823, 14.691], [1.442, 3.314, 5.303], [4.786, 3.669, 15.011], [11.003, 5.766, 0.829], [0.579, 10.256, 14.318], [11.878, 8.78, 13.035], [13.956, 6.25, 14.998], [6.645, 4.038, 8.367], [8.914, 5.169, 5.056], [0.418, 0.994, 10.976], [4.507, 9.697, 9.31], [3.39, 6.111, 2.524], [5.484, 13.487, 3.576], [5.943, 10.026, 5.667], [1.408, 5.053, 13.87], [13.025, 5.158, 11.382], [10.233, 1.722, 0.057], [0.526, 10.975, 7.799], [10.672, 10.986, 2.077], [1.694, 11.402, 10.306], [12.095, 14.747, 12.574], [3.265, 9.962, 2.515], [7.568, 3.343, 2.954], [13.281, 12.935, 8.541], [7.974, 13.847, 12.568], [4.874, 1.277, 13.62], [9.152, 7.602, 3.713]]}}, "run_times": ["melt and quench on a learned NEP in LAMMPS, and an anneal on PET-MAD-S 1.6, 6 runs (100 atoms): 648 to 704 s each on 4 vCPUs (Intel Xeon).", "r²SCAN+rVV10 relaxation in VASP, 6 runs (100 atoms): 1,016 to 2,315 s each on 16 vCPUs (AMD EPYC, Intel Xeon).", "r²SCAN response to a field in VASP, with no result, 3 runs: 118 to 165 s each on 16 vCPUs (AMD EPYC).", "r²SCAN+rVV10 elastic constants in VASP, 6 runs (100 atoms): 1,162 to 2,548 s each on 16 vCPUs (AMD EPYC, Intel Xeon).", "HSE06 levels in VASP, 4 runs (100 atoms): 234 to 282 s each on 16 vCPUs (AMD EPYC, Intel Xeon).", "r²SCAN optical spectrum in VASP, 4 runs (100 atoms): 513 to 978 s each on 16 vCPUs (AMD EPYC, Intel Xeon).", "r²SCAN response to a field in VASP (100 atoms): 3,117 s on 16 vCPUs (AMD EPYC).", "r²SCAN+rVV10 force constants in VASP (100 atoms): 1,854 s on 16 vCPUs (AMD EPYC)."]}